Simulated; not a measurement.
{"material": "Ti₅Sn₃ on Ge(110)", "family": "metallic compounds on silicon and germanium", "design": {"semiconductor": "Ge", "face": "(110)", "contact": "Ti5Sn3"}, "name": "Ti₅Sn₃ on Ge(110)", "semiconductor": "Ge", "semiconductor_face": "(110)", "contact": "Ti5Sn3", "contact_structure": "relaxed from COD 1541129", "contact_space_group": "P6_3/mcm", "spin": "none, so any magnetic order is left out", "terminating_element": null, "segregated_element": null, "method": "Periodic cells of alternating semiconductor and contact, each with two interfaces and its own orientation of the contact, which takes the strain. The learned potential PET-MAD chose each cell's endings and arrangement. Our DFT code then relaxed all but the semiconductor's middle in r²SCAN (PAW, 480 eV). A barrier joins r²SCAN's Fermi level to the bulk's HSE06 band edges through the electrostatic potential in that middle, with spin–orbit coupling in the valence edge. It and the interface energy are means of the cell's two interfaces. The interface energy is against the bulk semiconductor and the strained contact, whose strain energy is the learned potential's, at the chemical potentials given, which are in the middle of any range that is left free, and against the pure element for any added atoms. That with no reservoir has each cell at the potentials that favour it least, of those that the two crystals allow. A relaxation has settled once its forces are under 0.12 eV/Å and the next step promises under 0.03 eV, or once they are under 0.35 eV/Å and two steps have gained under 0.03 eV.", "check_against_measurements": {"summary": "This method failed its comparison with measurements on such contacts. Against published barriers of 12 compound contacts on Si and Ge, half of them sputtered nitrides and most with one reading, it was 0.30 eV off (root mean square). The difference between two contacts was 0.36 eV off, which is worse than the 0.26 eV of predicting none, and had the right sign in only 7 of 18 pairs that differ by 0.2 eV or more. Three of the nitrides, including the worst miss, had an amorphous layer at the interface, which the calculation lacks, but it fails without them too. SiGe and interface energies are unchecked. So these values are this method's, and aren't known to be a real contact's.", "properties": {}}, "known_limit": "In the comparison with measurements, six of the seven contacts on Ge whose electron barriers were calculated under 0.35 eV measure 0.49 to 0.60 eV. So a low calculated electron barrier on Ge, or a high one for holes, is probably not a real contact's.", "notes": ["with one cell, the barrier is that of the arrangement found, and another search could give a different one", "every interface is clean and at 0 K; the search lets the outer 3 to 4 Å of each crystal mix, which for a reactive metal can take up most or all of the contact, as that may be only 11 Å thick", "the search is short and can miss the lowest arrangement, and the barriers have no image lowering or band bending", "the k-mesh is shifted to leave out the zone's centre, so states at a band's very edge aren't sampled; a negative barrier means that the Fermi level lies in the band, and its size is rough", "VASP supplied the band edges' small steps from the k-mesh to the true extrema, and the spin–orbit shift"], "electron_barrier_eV": 0.51, "hole_barrier_eV": 0.15, "hse06_band_gap_eV": 0.65, "interface_energy_J_per_m2": 0.03, "interface_energy_with_no_reservoir_J_per_m2": 0.26, "values_are": "means over the cells", "cells_without_a_result": 0, "barrier_standard_error_eV": 0.14, "barrier_standard_error_is": "from the 0.14 eV by which such a contact's cells usually scatter", "chemical_potentials_against_the_elements_eV": {"Ge": 0.0, "Ti": -0.36, "Sn": -0.59}, "cells": [{"contact_face": "(10-10)", "contact_strains_percent": [4.6, -0.1], "area_angstrom2": 45.6, "formula": "Ge48Sn11Ti22", "electron_barrier_eV": 0.51, "hole_barrier_eV": 0.15, "interface_energy_J_per_m2": 0.03, "rough_electron_barriers_at_the_semiconductors_upper_and_lower_faces_from_the_field_in_its_middle_eV": [0.63, 0.38], "depth_of_the_deepest_atom_whose_bonding_differs_from_the_bulks_angstrom": 3.9, "k_mesh": [6, 4, 1], "largest_force_eV_per_angstrom": 0.086, "relaxation_settled": true, "thickest_mixed_layer_angstrom": 0.4, "contact_atoms": 33, "contact_atoms_over_3.6_angstrom_from_the_semiconductors": 18, "structure_from_the_learned_potential": {"lattice_angstrom": [[0.0, 5.676, 0.0], [-8.027, 0.0, 0.0], [-3.572, 0.379, 36.838]], "species": ["Sn", "Sn", "Ti", "Ti", "Ti", "Ti", "Ge", "Ti", "Ti", "Ge", "Sn", "Ge", "Ge", "Ge", "Ge", "Ge", "Ge", "Ge", "Ge", "Ge", "Ge", "Ge", "Ge", "Ge", "Ge", "Ge", "Ge", "Ge", "Ge", "Ge", "Ge", "Ge", "Ge", "Ge", "Ge", "Ge", "Ge", "Ge", "Ge", "Ge", "Ge", "Ge", "Ge", "Ge", "Ge", "Ge", "Ge", "Ge", "Ge", "Ge", "Ge", "Ge", "Ge", "Ge", "Ge", "Ti", "Ti", "Ge", "Ge", "Ti", "Ti", "Ti", "Ti", "Sn", "Sn", "Sn", "Sn", "Ti", "Ti", "Ti", "Ti", "Sn", "Sn", "Ti", "Ti", "Ti", "Ti", "Ti", "Ti", "Sn", "Sn"], "cartesian_positions_angstrom": [[-1.814, 2.906, -15.198], [-4.99, 0.142, -15.16], [-7.395, 4.334, -14.649], [-7.418, 1.508, -14.57], [-2.329, 0.028, -14.2], [-4.468, 3.046, -14.204], [-0.295, 0.021, -12.606], [-1.348, 2.956, -12.474], [-5.544, 0.101, -12.389], [-3.438, 1.533, -12.396], [-6.526, 2.99, -12.239], [-3.398, 4.375, -12.062], [-0.053, 0.011, -10.113], [-1.907, 1.661, -10.13], [-6.064, 1.454, -10.046], [-3.906, 0.08, -9.987], [-0.01, 4.262, -8.068], [-6.019, 2.853, -8.03], [-4.006, 4.265, -8.019], [-2.011, 2.857, -8.008], [-6.02, 1.419, -6.02], [-2.007, 1.419, -6.02], [-4.013, 0.0, -6.02], [0.0, 0.0, -6.02], [-4.013, 4.257, -4.013], [0.0, 4.257, -4.013], [-2.007, 2.838, -4.013], [-6.02, 2.838, -4.013], [-2.007, 1.419, -2.007], [-6.02, 1.419, -2.007], [0.0, 0.0, -2.007], [-4.013, 0.0, -2.007], [0.0, 4.257, 0.0], [-4.013, 4.257, 0.0], [-6.02, 2.838, 0.0], [-2.007, 2.838, 0.0], [-6.02, 1.419, 2.007], [-2.007, 1.419, 2.007], [-4.013, 0.0, 2.007], [0.0, 0.0, 2.007], [-4.013, 4.257, 4.013], [0.0, 4.257, 4.013], [-2.007, 2.838, 4.013], [-6.02, 2.838, 4.013], [-2.007, 1.419, 6.02], [-6.02, 1.419, 6.02], [0.0, 0.0, 6.02], [-4.013, 0.0, 6.02], [-5.12, 4.793, 8.127], [-8.322, 4.494, 8.178], [-1.236, 2.176, 8.366], [-5.239, 1.717, 8.412], [-2.785, 4.785, 9.012], [-6.988, 4.711, 10.337], [-6.996, 1.889, 10.198], [-1.122, 6.227, 10.495], [-4.802, 3.292, 10.503], [-3.798, 6.313, 10.83], [-2.132, 3.191, 10.814], [-8.045, 3.267, 12.302], [-5.892, 6.16, 12.292], [-2.948, 1.913, 12.92], [-2.974, 4.754, 12.864], [-8.546, 6.135, 13.276], [-5.404, 3.323, 13.282], [-4.526, 6.16, 14.813], [-1.402, 3.335, 14.815], [-6.982, 1.901, 15.164], [-6.973, 4.74, 15.165], [-1.975, 6.161, 15.793], [-3.949, 3.329, 15.808], [-6.118, 3.327, 17.475], [-7.845, 6.151, 17.473], [-4.97, 6.166, 17.506], [-0.969, 3.315, 17.511], [-1.97, 6.141, 19.144], [-3.951, 3.312, 19.129], [-6.992, 4.741, 19.801], [-6.979, 1.896, 19.769], [-4.487, 6.149, 20.197], [-1.441, 3.301, 20.204]]}, "structure_relaxed_in_r2scan": {"lattice_angstrom": [[0.0, 5.676, 0.0], [-8.027, 0.0, 0.0], [-3.561, 0.386, 36.832]], "species": ["Sn", "Sn", "Ti", "Ti", "Ti", "Ti", "Ge", "Ti", "Ti", "Ge", "Sn", "Ge", "Ge", "Ge", "Ge", "Ge", "Ge", "Ge", "Ge", "Ge", "Ge", "Ge", "Ge", "Ge", "Ge", "Ge", "Ge", "Ge", "Ge", "Ge", "Ge", "Ge", "Ge", "Ge", "Ge", "Ge", "Ge", "Ge", "Ge", "Ge", "Ge", "Ge", "Ge", "Ge", "Ge", "Ge", "Ge", "Ge", "Ge", "Ge", "Ge", "Ge", "Ge", "Ge", "Ge", "Ti", "Ti", "Ge", "Ge", "Ti", "Ti", "Ti", "Ti", "Sn", "Sn", "Sn", "Sn", "Ti", "Ti", "Ti", "Ti", "Sn", "Sn", "Ti", "Ti", "Ti", "Ti", "Ti", "Ti", "Sn", "Sn"], "cartesian_positions_angstrom": [[-1.812, 2.897, -15.229], [-5.028, 0.127, -15.15], [-7.424, 4.316, -14.663], [-7.447, 1.5, -14.529], [-2.366, 0.013, -14.208], [-4.462, 3.031, -14.171], [-0.314, -0.025, -12.621], [-1.383, 2.986, -12.48], [-5.591, 0.125, -12.36], [-3.423, 1.496, -12.382], [-6.542, 2.994, -12.246], [-3.434, 4.375, -12.002], [-0.047, -0.004, -10.114], [-1.875, 1.671, -10.143], [-6.066, 1.456, -10.029], [-3.901, 0.112, -9.948], [0.008, 4.264, -8.067], [-6.009, 2.853, -8.02], [-3.994, 4.26, -8.015], [-1.994, 2.856, -8.007], [-6.02, 1.419, -6.02], [-2.007, 1.419, -6.02], [-4.013, 0.0, -6.02], [0.0, 0.0, -6.02], [-4.013, 4.257, -4.013], [0.0, 4.257, -4.013], [-2.007, 2.838, -4.013], [-6.02, 2.838, -4.013], [-2.007, 1.419, -2.007], [-6.02, 1.419, -2.007], [0.0, 0.0, -2.007], [-4.013, 0.0, -2.007], [0.0, 4.257, 0.0], [-4.013, 4.257, 0.0], [-6.02, 2.838, 0.0], [-2.007, 2.838, 0.0], [-6.02, 1.419, 2.007], [-2.007, 1.419, 2.007], [-4.013, 0.0, 2.007], [0.0, 0.0, 2.007], [-4.013, 4.257, 4.013], [0.0, 4.257, 4.013], [-2.007, 2.838, 4.013], [-6.02, 2.838, 4.013], [-2.007, 1.419, 6.02], [-6.02, 1.419, 6.02], [0.0, 0.0, 6.02], [-4.013, 0.0, 6.02], [-5.107, 4.736, 8.098], [-8.409, 4.502, 8.177], [-1.284, 2.168, 8.391], [-5.228, 1.741, 8.377], [-2.793, 4.848, 9.001], [-7.033, 4.657, 10.315], [-7.006, 1.903, 10.181], [-1.15, 6.248, 10.52], [-4.778, 3.309, 10.455], [-3.81, 6.327, 10.852], [-2.152, 3.231, 10.852], [-8.051, 3.239, 12.295], [-5.92, 6.163, 12.254], [-2.956, 1.899, 12.921], [-2.983, 4.752, 12.905], [-8.558, 6.136, 13.31], [-5.402, 3.325, 13.282], [-4.553, 6.163, 14.795], [-1.398, 3.306, 14.809], [-6.977, 1.905, 15.161], [-6.978, 4.733, 15.17], [-2.012, 6.151, 15.831], [-3.95, 3.331, 15.816], [-6.142, 3.332, 17.483], [-7.826, 6.154, 17.472], [-4.949, 6.181, 17.504], [-0.993, 3.319, 17.52], [-1.978, 6.126, 19.134], [-3.921, 3.314, 19.091], [-7.003, 4.743, 19.813], [-6.983, 1.889, 19.779], [-4.498, 6.146, 20.207], [-1.428, 3.282, 20.228]]}}], "notes_on_the_results": {"notes": ["the search could add or remove atoms at the chemical potentials given, as if from a reservoir, and the interface energy includes what that gained; had the two crystals been their only source, with pure elements left over, the same cells would give 0.26 J/m², or less if those elements reacted in turn"]}, "run_times": ["structure search with the learned potential PET-MAD (81 atoms): 364 s on 16 vCPUs (AMD EPYC).", "r²SCAN relaxation in our DFT code (81 atoms): 50 s on 16 vCPUs (AMD EPYC).", "r²SCAN single point in our DFT code (81 atoms): 424 s on 16 vCPUs (AMD EPYC)."]}